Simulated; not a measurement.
{"title": "Selective deposition: a molecule's loss from a full layer of SiMe₂(NMe₂)₂ [bis(dimethylamino)dimethylsilane] on bare Mo(110), by H₂ [hydrogen]", "notation": "A star marks what is bound to the surface. Where an atom or a bond is called the face's, it may be the layer's.", "scope": "Only a few sorts of loss were searched, and “the by-product” is whatever leaves the layer. The co-reactant has to react within the layer. Any that splits elsewhere on the metal and diffuses in is left out. No other isomer of what leaves was searched.", "series": [{"series": "Selective deposition: a molecule's loss from a layer of SiMe₂(NMe₂)₂ [bis(dimethylamino)dimethylsilane] on each surface, by H₂ [hydrogen]", "what_changes": "the surface"}, {"series": "Selective deposition: a molecule's loss from a layer of each inhibitor on bare Mo(110), by H₂ [hydrogen]", "what_changes": "the inhibitor"}, {"series": "Selective deposition: a molecule's loss from a layer of SiMe₂(NMe₂)₂ [bis(dimethylamino)dimethylsilane] on bare Mo(110), by each co-reactant", "what_changes": "the co-reactant"}], "method": {"slab": "The slab was cut from the bulk crystal, with 4 atomic layers. The lowest 2 are held at the bulk's places. Its pattern was then repeated in a wider cell. It carries a layer of SiC₆H₁₇N₂ from SiMe₂(NMe₂)₂, held by C–Mo and N–Mo bonds (SiMe₂(NMe₂)₂ → SiC₆H₁₇N₂* + ½ H₂), with 3 in the cell, or 2.0 per nm². Learned potentials proposed that packing, and it's full by our own criterion. For each sort of loss up to three molecules were tried, from the half that the potential finds better held (or the nearest pairs, for a disulfide), and the easiest is given. A weaker one may go sooner, and the last ones later. For this record DFT relaxed all but the 44 held atoms of the slab's 166 (Mo₈₈Si₃C₁₈H₅₁N₆), in a periodic cell of 12.96 by 13.34 Å at 117° (1.54 nm²) that is 27.5 Å high.", "dft": "Plane-wave PAW DFT, with a cutoff of 510 eV (around which the plane waves fade out), a 2×2 mesh of k-points shifted from Γ by 0.5 and 0.5 of a step, Gaussian smearing of 0.2 eV and a dipole correction. Each gas is one molecule in a box, at the same cutoff. Structures were converged on r²SCAN+rVV10's own forces, to 0.03 eV/Å unless a doubt says otherwise, by our optimiser, in which a learned potential only chooses the next point. Each energy is then a single point with a search for lower electronic states, magnetic ones included. The values in optB88-vdW, rev-vdW-DF2 and RPBE are such single points on r²SCAN+rVV10's structures, and not those methods' own minima or saddles. RPBE has no dispersion term, so can put a state that dispersion binds, as it does a large adsorbed molecule, far too high.", "search_for_poses": "The bound state is the lowest unreacted one that the searches for reactions met, so only places near the reacting sites were tried.", "search_for_reactions": "The sorts of reaction were chosen by rule, from the molecule's groups and the face's sites. Each was searched with the potential PET-MAD (PET-MAD-S 1.6, learned from r²SCAN without spin), with D3(BJ) added, from many docked starts at a few sites of each kind, by climbing from half-made bonds and by driving them. DFT followed the likeliest paths of the likeliest sorts, going by their tops and by how firmly their products are held. A product is its own path's, and a lower one may lie at another site. A saddle has a negative curvature in DFT, and was followed down on both sides. No barrier was searched for between the gas, the bound state and a path's own start. A lower path, or another reaction altogether, may exist.", "warnings": "The optimiser's points go through the program's interface for dynamics, which can warn of a trajectory's energy whenever the search jumps to an unrelated structure. A real change of electronic state at a given structure shows against its single point, and is then listed as a doubt.", "states": "All of these are r²SCAN+rVV10's, unless a key names another method. An atom's number is its place in the cell, and a bonded neighbour is any atom within about 1.3 times the sum of the covalent radii, which at a saddle can be a mere contact. Energies count from the surface before the step, with any arriving gas far away. An imaginary wavenumber is from DFT's curvature along a direction that the optimiser's model gave, so its size is a lower limit. Where a molecule has no bound empty level, its LUMO is a state of its box. The dipole is the whole cell's, and is positive where its positive end is on top. Lists of vibrations hold the other atoms still, and so can give a smaller imaginary one. Positions are those of the molecule and the atoms that hold it, with the vacuum along +z."}, "known_errors": ["This method's transition states missed our check against measurements: r²SCAN+rVV10 put 18 of 19, mostly of small molecules on silicon and metals, lower against the gas than experiments do, and was off by 0.38 eV on average (76% of their mean size, or 3.7 decades in a rate at 250 °C), and rev-vdW-DF2 by 0.30 eV (59%). A second check judged r²SCAN+rVV10's mean errors by pass marks that we fixed beforehand. Its measurements are mostly of small molecules, and its desorptions mostly of weakly bound ones, near 200 K. The 55 free-energy barriers to desorption from metals were 22% off, mostly too high, which passes, but is no better than guessing one value for all (rev-vdW-DF2 was 30% off, mostly too low, and misses). Without Au and Ag r²SCAN+rVV10's error is 32%, which would miss. The 31 on bare oxides and graphite were 18% off, which passes (rev-vdW-DF2 was 29% off, and misses). The 20 prefactors of desorption were 1.5 decades off, mostly too high, which only just passes, but is no better than guessing one value for all. The 16 free-energy barriers to a first reaction on metals were 26% off, mostly too low, which misses (rev-vdW-DF2 was 26% off, mostly too low, and misses). The 14 free-energy barriers to a layer's decomposition on metals were 51% off, mostly too high, which misses, and is no better than guessing one value for all (rev-vdW-DF2 was 50% off, and misses). The worst was four times too high, in a perfect layer that left its fragments no free site, and 3 more layers gave no value. The 10 chances that a precursor reacts at a collision were 4.2 decades off, too high in 8, which misses, and is no better than guessing one value for all (rev-vdW-DF2 was 4.0 decades off, too high in 8, and misses). About half of those references are our estimates from the dose that saturates a face, whereas the calculation is for its best site. The 12 chances that H₂ or CH₄ reacts at a collision with a metal were 1.6 decades off, too high in 12, which passes (rev-vdW-DF2 was 1.0 decades off, too high in 10, and passes). The 43 full layers' densities were 27% off, which misses. On metals the outcome was right for 42 of 43 molecules that react on heating, and 18 of 27 that leave whole, which misses. Another 5 of its slowest cases hadn't ended. No rate was checked for a precursor of Mo, Ru or Hf, on a native oxide, or for any precursor on a layer.", "Outside the rates, energies are electronic ones, extrapolated to no smearing, with no zero-point, thermal or entropy terms and no spin–orbit coupling. They hold for this slab and coverage, and the slab's size wasn't varied for this case.", "The layer is one small, perfect patch, and its neighbours' rearranging adds noise to every energy. A molecule beside a gap, a step or an earlier loss may go much sooner. One that has made further bonds to the face or to its neighbours, which this layer leaves out, may go much later.", "These are calculated steps on ideal slabs, and no forecast of whether or where a film grows, even where the methods agree. A rule that we built on such steps called 22 of 50 published cases of selective deposition rightly (44%), where always saying “no selectivity” gets 25."], "doubts": ["Some of these results are doubtful; see the notes after them."], "reactions": [{"sort": "the group's replacement by the co-reactant", "equation": "C₆H₁₇N₂Si* + H₂ → SiMe₂(NMe₂)₂ + H*", "reacting_bonds": {"where_the_path's_search_began": "at a Mo atom bonded to ten Mo, for the first molecule that was tried", "bonds_to_form": ["H168–C90"], "bonds_to_break": ["H167–H168"], "pairs_that_the_search_drew_together": ["H167–Mo69"], "bonds_free_to_break_or_stay": ["C90–Mo68", "C90–Mo72", "N98–Mo71", "N107–Mo88"]}, "outcome": "One saddle was found on the path.", "doubts": ["Some of these results are doubtful; see the notes after them."], "values": [{"quantity": "energy of the highest saddle, from the reactants apart", "eV": {"r²SCAN+rVV10": -0.14, "optB88-vdW": -0.02, "rev-vdW-DF2": -0.06, "RPBE": 0.17}, "agreement": "The slab's 3 methods with dispersion agree on the sign, and span 0.12 eV, or 86% of r²SCAN+rVV10's value. RPBE, without dispersion, has the opposite sign to r²SCAN+rVV10."}, {"quantity": "largest rise to a saddle on the path itself", "definition": "The energy of the saddle less that of the path's start.", "eV": {"r²SCAN+rVV10": 1.2, "optB88-vdW": 1.02, "rev-vdW-DF2": 1.05, "RPBE": 0.92}, "agreement": "The slab's 3 methods with dispersion span 0.18 eV, or 15% of r²SCAN+rVV10's value."}, {"quantity": "reaction energy with all the products on the surface, from the reactants apart", "eV": {"r²SCAN+rVV10": -0.44, "optB88-vdW": -0.4, "rev-vdW-DF2": -0.34, "RPBE": -0.29}, "agreement": "The slab's 3 methods with dispersion agree on the sign, and span 0.10 eV, or 23% of r²SCAN+rVV10's value. RPBE, without dispersion, has the same sign as r²SCAN+rVV10."}, {"quantity": "reaction energy with the by-product in the gas, from the reactants apart", "eV": {"r²SCAN+rVV10": 0.35, "optB88-vdW": 0.39, "rev-vdW-DF2": 0.24, "RPBE": -2.47}, "agreement": "The slab's 3 methods with dispersion agree on the sign, and span 0.15 eV, or 43% of r²SCAN+rVV10's value. RPBE, without dispersion, has the opposite sign to r²SCAN+rVV10."}, {"quantity": "desorption energy of the by-product, which includes the surface's relaxation afterwards, with no barrier searched for"}], "states": [{"state": "the path's start", "is": "a minimum", "energy_eV": -1.34, "lengths_Å": {"H168–C90": 2.62, "H167–H168": 2.81, "H167–Mo69": 2.0, "C90–Mo68": 2.29, "C90–Mo72": 2.53, "N98–Mo71": 2.42, "N107–Mo88": 2.54}, "bonded_neighbours_Å": {"Mo68": "H168 2.06, C90 2.29, 10 Mo at 2.65 to 3.20", "Mo69": "H168 1.92, H167 2.00, 10 Mo at 2.60 to 3.16", "Mo71": "N98 2.42, 10 Mo at 2.66 to 3.17", "Mo72": "H167 2.09, H92 2.13, C90 2.53, 10 Mo at 2.67 to 3.19", "Mo88": "N107 2.54, 10 Mo at 2.68 to 3.21", "C90": "H91 1.09, H92 1.13, Si89 1.82, Mo68 2.29, Mo72 2.53", "N98": "C97 1.47, C99 1.48, Si89 1.78, Mo71 2.42", "N107": "C108 1.48, C106 1.48, Si89 1.78, Mo88 2.54", "H167": "Mo73 1.84, Mo69 2.00, Mo72 2.09", "H168": "Mo69 1.92, Mo87 1.93, Mo68 2.06"}, "bader_charges_e": {"Mo68": 0.34, "Mo69": 0.27, "Mo71": 0.18, "Mo72": 0.21, "Mo88": 0.13, "C90": -1.22, "N98": -1.47, "N107": -1.46, "H167": -0.48, "H168": -0.49, "sum over the atoms from the gas": -0.97}, "work_function_eV": 2.42, "dipole_e_Å": 2.07, "other_bonds_since_the_reactants": "Mo68–H168, Mo69–H168, Mo72–H167, Mo73–H167 and Mo87–H168 formed"}, {"state": "the saddle", "is": "a saddle", "energy_eV": -0.14, "lengths_Å": {"H167–H168": 2.39, "H167–Mo69": 2.09, "C90–Mo68": 2.47, "C90–Mo72": 3.43, "N98–Mo71": 2.4, "N107–Mo88": 2.48}, "angles_deg": {"H167–H168–C90": 90, "Mo68–C90–H168": 47, "Mo72–C90–H168": 72}, "imaginary_wavenumber_per_cm": 983, "bonded_neighbours_Å": {"Mo68": "H168 1.84, C90 2.47, 10 Mo at 2.72 to 3.15", "Mo69": "H167 2.09, 10 Mo at 2.61 to 3.18", "Mo71": "N98 2.40, 10 Mo at 2.70 to 3.22", "Mo72": "H167 2.02, 10 Mo at 2.63 to 3.18", "Mo88": "N107 2.48, 10 Mo at 2.69 to 3.20", "C90": "H92 1.09, H91 1.10, H168 1.40, Si89 1.83, Mo68 2.47", "N98": "C97 1.47, C99 1.48, Si89 1.79, Mo71 2.40", "N107": "C108 1.48, C106 1.48, Si89 1.78, Mo88 2.48", "H167": "Mo73 1.87, Mo72 2.02, Mo69 2.09", "H168": "C90 1.40, Mo68 1.84"}, "bader_charges_e": {"Mo68": 0.18, "Mo69": 0.14, "Mo71": 0.16, "Mo72": 0.09, "Mo88": 0.13, "C90": -1.03, "N98": -1.47, "N107": -1.47, "H167": -0.5, "H168": -0.12}, "work_function_eV": 2.42, "dipole_e_Å": 2.07, "other_bonds_since_the_reactants": "Mo73–H167 formed, and Mo72–H92 parted"}, {"state": "the path's end", "is": "a minimum", "energy_eV": -0.44, "lengths_Å": {"H168–C90": 1.1, "H167–H168": 2.52, "H167–Mo69": 2.05, "C90–Mo68": 3.39, "C90–Mo72": 3.76, "N98–Mo71": 2.46, "N107–Mo88": 2.67}, "bonded_neighbours_Å": {"Mo68": "10 Mo at 2.62 to 3.13", "Mo69": "H167 2.05, 10 Mo at 2.64 to 3.15", "Mo71": "N98 2.46, 10 Mo at 2.69 to 3.24", "Mo72": "H167 2.02, 10 Mo at 2.64 to 3.15", "Mo88": "10 Mo at 2.69 to 3.20", "C90": "H92 1.09, H91 1.10, H168 1.10, Si89 1.85", "N98": "C97 1.48, C99 1.48, Si89 1.79, Mo71 2.46", "N107": "C108 1.48, C106 1.48, Si89 1.77", "H167": "Mo73 1.91, Mo72 2.02, Mo69 2.05", "H168": "C90 1.10"}, "bader_charges_e": {"Mo68": -0.05, "Mo69": 0.07, "Mo71": 0.13, "Mo72": 0.07, "Mo88": 0.1, "C90": -0.81, "N98": -1.47, "N107": -1.47, "H167": -0.5, "H168": 0.02}, "work_function_eV": 2.36, "dipole_e_Å": 2.12, "other_bonds_since_the_reactants": "Mo72–H167 and Mo73–H167 formed, and Mo72–H92 parted"}, {"state": "the surface after the step", "is": "a minimum", "lengths_Å": {"H167–Mo69": 2.03}, "bonded_neighbours_Å": {"Mo68": "10 Mo at 2.65 to 3.13", "Mo69": "H167 2.03, 10 Mo at 2.64 to 3.13", "Mo71": "10 Mo at 2.65 to 3.16", "Mo72": "H167 2.02, 10 Mo at 2.67 to 3.13", "Mo88": "10 Mo at 2.66 to 3.14", "H167": "Mo73 1.93, Mo72 2.02, Mo69 2.03"}, "bader_charges_e": {"Mo68": -0.07, "Mo69": 0.08, "Mo71": -0.08, "Mo72": 0.07, "Mo88": -0.1, "H167": -0.5}, "work_function_eV": 2.88, "dipole_e_Å": 1.69, "other_bonds_since_the_reactants": "Mo72–H167 and Mo73–H167 formed"}, {"state": "the leaving gas", "is": "a molecule of SiC₆H₁₈N₂", "lengths_Å": {"H168–C90": 1.09}, "bonded_neighbours_Å": {"C90": "H92 1.09, H168 1.09, H91 1.09, Si89 1.87", "N98": "C99 1.45, C97 1.45, Si89 1.72", "N107": "C108 1.45, C106 1.45, Si89 1.72", "H168": "C90 1.09"}, "bader_charges_e": {"C90": -0.73, "N98": -1.53, "N107": -1.53, "H168": 0.0}, "homo_lumo_gap_eV": {"r²SCAN+rVV10": 4.71}}], "vibrations_at_its_top": {"method": "r²SCAN+rVV10, harmonic, with imaginary wavenumbers written as negative", "moving_atoms": "C6H19N2Si", "zero_point_energy_less_the_reactants_eV": 0.1, "wavenumbers_per_cm": [3182, 3131, 3105, 3090, 3085, 3069, 3068, 3053, 3010, 3000, 3000, 2971, 2969, 2964, 2936, 2927, 2909, 1630, 1507, 1486, 1475, 1474, 1468, 1459, 1455, 1442, 1441, 1436, 1428, 1428, 1423, 1395, 1393, 1375, 1266, 1244, 1235, 1164, 1154, 1119, 1112, 1101, 1097, 1075, 1030, 1023, 1010, 919, 912, 836, 809, 785, 730, 708, 681, 663, 628, 595, 488, 464, 445, 436, 421, 405, 383, 347, 333, 303, 286, 276, 257, 247, 231, 218, 207, 197, 176, 154, 135, 128, 98, 78, 63, -984]}, "positions_Å": {"the saddle": "Mo68 4.22 11.32 12.69; Mo69 3.83 8.61 12.56; Mo71 1.92 13.44 12.70; Mo72 1.50 10.77 12.57; Mo73 1.15 8.06 12.57; Mo88 4.64 14.01 12.76; Si89 3.52 12.64 15.63; C90 3.80 10.91 15.10; H91 4.56 10.50 15.78; H92 2.89 10.34 15.29; C93 3.45 12.63 17.52; H94 3.16 13.58 17.98; H95 4.44 12.37 17.92; H96 2.76 11.86 17.87; C97 1.79 14.75 15.59; N98 1.97 13.38 15.10; C99 0.86 12.58 15.67; H100 2.47 15.43 15.06; H101 0.77 15.06 15.35; H102 1.94 14.84 16.68; H103 0.81 12.68 16.76; H104 0.97 11.52 15.40; H105 -0.08 12.92 15.23; C106 6.14 12.85 15.49; N107 4.93 13.65 15.19; C108 5.05 14.89 15.98; H109 6.11 11.89 14.96; H110 6.25 12.66 16.57; H111 7.03 13.39 15.14; H112 4.14 15.48 15.91; H113 5.86 15.48 15.57; H114 5.26 14.67 17.04; H167 2.15 9.20 13.66; H168 4.33 10.10 14.07", "the surface after the step": "Mo68 4.21 11.37 12.61; Mo69 3.82 8.67 12.60; Mo71 1.91 13.48 12.59; Mo72 1.53 10.80 12.62; Mo73 1.16 8.06 12.59; Mo88 4.56 14.02 12.60; H167 2.22 9.23 13.70"}, "notes_on_the_results": {"doubts": ["At the path's start H167–H168 parted already. No saddle was located for that, and one may lie higher.", "One of the potential's lowest adsorbed complexes reacted as DFT relaxed it, by this step or another, so there may be a way with no barrier."]}}], "notes_on_the_results": {"doubts": ["The layer is crowded, in that its weakest molecule gains 1.3 eV less than a lone one in r²SCAN+rVV10. Any one molecule's loss can relieve that, so a fast loss may only thin the layer.", "No bound state of the whole molecule was found."]}, "run_times": ["r²SCAN+rVV10 relaxation, with the learned potential PET-MAD choosing the steps, 9 runs (141 to 168 atoms): 222 to 976 s each on 16 vCPUs (AMD EPYC, Intel Xeon).", "r²SCAN+rVV10 single point, with a search for lower electronic states, 15 runs (141 to 168 atoms): 934 to 1,967 s each on 16 vCPUs (AMD EPYC, Intel Xeon).", "r²SCAN+rVV10 relaxation of a molecule in the DFT code, with the learned potential PET-MAD choosing the steps, 3 runs (2 to 27 atoms): 15 to 63 s each on 8 vCPUs (AMD EPYC).", "r²SCAN+rVV10 single point of a molecule in the DFT code, with a search for lower electronic states, 3 runs (2 to 27 atoms): 15 to 61 s each on 8 vCPUs (AMD EPYC).", "search for the step's paths with the learned potential PET-MAD and D3(BJ) (168 atoms): 6,893 s on 32 vCPUs (AMD EPYC).", "r²SCAN+rVV10 search for saddles and their ends in the DFT code, with the learned potential PET-MAD choosing the steps (168 atoms): 7,658 s on 16 vCPUs (AMD EPYC).", "r²SCAN+rVV10 search for saddles and their ends in the DFT code, with the learned potential PET-MAD choosing the steps, 5 runs (168 atoms): 261 to 1,859 s each on one H200.", "anneals by molecular dynamics, and relaxations with a learned potential, and not DFT, 2 runs (141 atoms): 53 to 73 s each on one shared H100.", "rev-vdW-DF2 single point of a molecule in the DFT code, with a search for lower electronic states, 3 runs (2 to 27 atoms): 9 to 47 s each on 8 vCPUs (AMD EPYC, Intel Xeon).", "optB88-vdW single point of a molecule in the DFT code, with a search for lower electronic states, 3 runs (2 to 27 atoms): 10 to 106 s each on 8 vCPUs (AMD EPYC, Intel Xeon).", "RPBE single point of a molecule in the DFT code, with a search for lower electronic states, 3 runs (2 to 27 atoms): 5 to 59 s each on 8 vCPUs (AMD EPYC, Intel Xeon).", "rev-vdW-DF2 single point, with a search for lower electronic states (166 atoms): 467 s on 16 vCPUs (AMD EPYC).", "optB88-vdW single point, with a search for lower electronic states (166 atoms): 763 s on 16 vCPUs (AMD EPYC).", "RPBE single point, with a search for lower electronic states (166 atoms): 846 s on 16 vCPUs (AMD EPYC).", "rev-vdW-DF2 single points on 4 structures in the DFT code, with a search for lower electronic states, 2 runs (168 atoms): 1,929 to 2,690 s each on 16 vCPUs (AMD EPYC).", "optB88-vdW single points on 4 structures in the DFT code, with a search for lower electronic states, 2 runs (168 atoms): 2,039 to 2,196 s each on 16 vCPUs (AMD EPYC).", "RPBE single points on 4 structures in the DFT code, with a search for lower electronic states, 2 runs (168 atoms): 1,774 to 1,943 s each on 16 vCPUs (AMD EPYC).", "r²SCAN+rVV10 force constants by finite differences in the DFT code, 9 runs (141 to 168 atoms): 653 to 7,581 s each on 16 vCPUs (AMD EPYC, Intel Xeon).", "r²SCAN+rVV10 force constants by finite differences in the DFT code, 2 runs (2 to 27 atoms): 29 to 3,710 s each on 8 vCPUs (AMD EPYC, Intel Xeon)."]}